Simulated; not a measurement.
{"formula": "C14H8N2", "space_group": "C2/c", "property": "electric field gradients and quadrupole couplings", "method": {"name": "r²SCAN+rVV10", "program": "dft", "known_error": "In our tests on 74 crystals, 83 quadrupole couplings of various elements lay typically 10% from the measured ones, and within 25% four times in five, though small ones can be far off."}, "notes": ["The gradients are for atoms at rest. Vzz is the tensor's principal value of largest size. A coupling is the size of eQVzz/h, for the isotope's tabulated quadrupole moment Q (Stone, IAEA, INDC(NDS)-0833, 2021). A site's number counts its element's sites in the structure's order.", "Our tests had no ²H, and no ¹⁴N in a molecule. Where water or a CH₃, NH₃ or NH₄ group turns, a measured coupling is an average, and can be far smaller.", "The remaining notes are on the crystal's structure and ground state.", "In a crystal of molecules, the gap in r²SCAN+rVV10 was typically 35 to 45% narrower than by G₀W₀ in our tests."], "values": {"sites": {"C1": {"Vzz_1e21_V_per_m2": -3.73, "asymmetry": 0.04}, "C2": {"Vzz_1e21_V_per_m2": 2.41, "asymmetry": 0.49}, "C3": {"Vzz_1e21_V_per_m2": -1.88, "asymmetry": 0.04}, "C4": {"Vzz_1e21_V_per_m2": 3.0, "asymmetry": 0.2}, "C5": {"Vzz_1e21_V_per_m2": 3.36, "asymmetry": 0.33}, "C6": {"Vzz_1e21_V_per_m2": 3.53, "asymmetry": 0.06}, "C7": {"Vzz_1e21_V_per_m2": 3.25, "asymmetry": 0.02}, "H1": {"Vzz_1e21_V_per_m2": 2.8, "asymmetry": 0.08, "isotope": "2H", "quadrupole_coupling_size_MHz": 0.193, "highest_NQR_line_MHz": 0.149}, "H2": {"Vzz_1e21_V_per_m2": 2.77, "asymmetry": 0.08, "isotope": "2H", "quadrupole_coupling_size_MHz": 0.192, "highest_NQR_line_MHz": 0.148}, "H3": {"Vzz_1e21_V_per_m2": 2.85, "asymmetry": 0.04, "isotope": "2H", "quadrupole_coupling_size_MHz": 0.197, "highest_NQR_line_MHz": 0.15}, "H4": {"Vzz_1e21_V_per_m2": 2.87, "asymmetry": 0.04, "isotope": "2H", "quadrupole_coupling_size_MHz": 0.198, "highest_NQR_line_MHz": 0.151}, "N": {"Vzz_1e21_V_per_m2": -7.8, "asymmetry": 0.14, "Vzz_axis": "towards a neighbouring C", "isotope": "14N", "quadrupole_coupling_size_MHz": 3.86, "highest_NQR_line_MHz": 3.02}}}, "structure": {"cell": {"a": 15.629, "b": 3.778, "c": 16.527, "beta": 102.43}, "sites": [["C", "8f", 0.03, 0.2583, 0.1099], ["C", "8f", 0.0412, 0.4908, 0.7819], ["C", "8f", 0.0444, 0.396, 0.3641], ["C", "8f", 0.1194, 0.3714, 0.7633], ["C", "8f", 0.1229, 0.4019, 0.424], ["C", "8f", 0.1971, 0.366, 0.8229], ["C", "8f", 0.1992, 0.4801, 0.9032], ["H", "8f", 0.119, 0.2741, 0.7016], ["H", "8f", 0.1222, 0.3107, 0.486], ["H", "8f", 0.2566, 0.2698, 0.8069], ["H", "8f", 0.2603, 0.4747, 0.9487], ["N", "8f", 0.0879, 0.1389, 0.0856]], "relaxed_in": "r²SCAN+rVV10", "starting_structure": "a measured one from the Crystallography Open Database"}, "ground_state": {"method": "r²SCAN+rVV10", "program": "dft", "energy_above_hull_meV_per_atom": 256, "magnetic_order": "none"}, "notes_on_the_results": {"notes": ["Among the atoms of N, Vzz lies along 2 different directions.", "By Löwdin's projections, N's p orbital along the axis of Vzz holds 1.49 electrons, and the two across it 1.12 each on average. These counts move charge from anions to cations, so they compare only between sites with like neighbours, and to about 0.03 electron. In our tests such counts followed large changes of a gradient, but not always those of about 10%.", "The remaining notes are on the crystal's structure and ground state.", "Its volume ends 6% smaller than in the measured structure from which it began. The calculation leaves out thermal and zero-point expansion."]}, "run_times": {"this_property": ["r²SCAN+rVV10 single point with electric field gradients (48 atoms, 80 k-points): 14 s on 16 vCPUs (Intel Xeon).", "r²SCAN+rVV10 single point (48 atoms, 80 k-points): 21 s on 16 vCPUs (Intel Xeon).", "Together these used 9.3 vCPU-minutes."]}}